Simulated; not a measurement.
{"formula": "CaRh2CuB", "space_group": "P4/mmm", "property": "relaxed structure and formation energy", "method": {"name": "r²SCAN", "program": "dft", "known_error": "On alloys and other crystals with few anions or none in our tests, it missed measured formation enthalpies by 0.05 eV per atom and volumes by 1.5% on average. Its competing phases and elements may have used any of our builds. Put on one zero, their energies agreed within 0.13 meV per atom in nine of ten, but about one magnetic run in fifty ended in another state."}, "notes": ["A learned potential took the relaxation's first steps, and DFT finished it. No distortion of lower symmetry was looked for, except any that an order of spins or orbitals brings, so the crystal may be unstable against one.", "The hull is built from a list of measured and predicted phases of these elements, in the same method. Most of those were relaxed by a learned potential and then loosely by DFT, which in a few left the potential's cell as it was.", "In our tests the cohesive energies of 22 transition metals missed by 0.4 eV per atom on average, and a compound carries its elements' errors in proportion.", "The states at the Fermi level are averaged over about 0.1 eV.", "Our list of phases has no other structure of this formula, so none was compared."], "structure": {"cell": {"a": 4.181, "c": 4.045}, "sites": [["Ca", "1a", 0, 0, 0], ["Rh", "2e", 0, 0.5, 0.5], ["Cu", "1c", 0.5, 0.5, 0], ["B", "1d", 0.5, 0.5, 0.5]], "relaxed_in": "r²SCAN", "before_relaxation": {"source": "a calculated one from the Alexandria database", "space_group": "P4/mmm", "cell": {"a": 4.217, "c": 4.096}, "sites": [["Ca", "1a", 0, 0, 0], ["Rh", "2e", 0, 0.5, 0.5], ["Cu", "1c", 0.5, 0.5, 0], ["B", "1d", 0.5, 0.5, 0.5]]}}, "values": {"formation_energy_eV_per_atom": -0.417, "energy_above_hull_meV_per_atom": 100, "cohesive_energy_eV_per_atom": 5.03, "band_gap_eV": 0.0, "states_at_fermi_level_per_eV_per_atom": 0.17, "unenhanced_sommerfeld_coefficient_mJ_per_K2_per_mol_of_atoms": 0.4, "density_g_per_cm3": 7.52, "volume_Å3_per_atom": 14.14, "magnetic_order": "none", "dimensions_of_bonding": 3, "is_polar": false, "nearest_neighbours_Å": {"Cu–B": 2.02, "Rh–B": 2.09, "Ca–Rh": 2.91}, "neighbours": {"Ca": "8 Rh at 2.91 Å and 4 Cu at 2.96 Å [cuboctahedron]", "Rh": "2 B at 2.09 Å (180° apart), 4 Ca at 2.91 Å, 4 Cu at 2.91 Å and 4 Rh at 2.96 Å", "Cu": "2 B at 2.02 Å (180° apart), 8 Rh at 2.91 Å and 4 Ca at 2.96 Å", "B": "2 Cu at 2.02 Å and 4 Rh at 2.09 Å [BCu₂Rh₄ octahedron]"}, "lowest_mixture_of_other_formulas": [{"formula": "CaRh3B2", "space_group": "P6/mmm", "share_of_atoms": 0.6, "formation_energy_eV_per_atom": -0.687, "structure_is_from": "the Materials Project"}, {"formula": "CaRhCu", "space_group": "Imma", "share_of_atoms": 0.3, "formation_energy_eV_per_atom": -0.35, "structure_is_from": "Alexandria"}, {"formula": "Cu", "share_of_atoms": 0.1}], "energy_above_that_mixture_meV_per_atom": 100}, "notes_on_the_results": {"notes": ["The formation energy is relative to fcc Ca, fcc Rh, fcc Cu and α-rhombohedral B.", "No lower state came from starting with parallel spins.", "Its electrons could fill whole bands, but these overlap the next by at least 1.91 eV."]}, "run_times": {"relaxation_and_ground_state": ["The learned potential PET-MAD, first guess at the structure, which DFT may not use (5 atoms): 15 s on 4 vCPUs (AMD EPYC).", "r²SCAN single point, 5 runs (5 atoms): from 6 s (432 k-points, spin-polarised, light settings) to 13 s (1,152 k-points) on 4 vCPUs (Intel Xeon), summing to 46 s.", "r²SCAN relaxation (5 atoms, 588 k-points, 5 steps): 19 s on 4 vCPUs (Intel Xeon).", "r²SCAN single point with band energies (5 atoms, 588 k-points, bands at 283 k-points): 15 s on 4 vCPUs (Intel Xeon).", "Together these used 6.3 vCPU-minutes."]}}